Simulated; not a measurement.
{"formula": "Y3SnC", "space_group": "Pm-3m", "property": "Raman spectrum", "method": {"name": "harmonic modes at Γ, from force constants by perturbation theory in r²SCAN", "program": "The DFT code, with our own scripts for the modes and their symmetries", "known_error": "In our tests on 8 metals, half of 23 measured Raman lines were met within 2.1%, but three were 13 to 15% off."}, "notes": ["The k-points can move a metal's low modes far: in our tests a denser mesh raised one by half in one metal, and made a large imaginary one real in another.", "The values leave out spin–orbit coupling."], "values": {"lines_allowed_by_symmetry": 0, "strongest_line_cm-1": null, "strongest_line_percent_of_area": null, "strongest_line_efficiency_1e-9_per_cm_per_sr": 0, "total_efficiency_1e-9_per_cm_per_sr": 0, "lines": [], "optical_modes_by_where_symmetry_allows_them": {"infrared": "3T1u", "neither Raman nor infrared": "T2u"}}, "structure": {"cell": {"a": 4.887}, "sites": [["Y", "3c", 0, 0.5, 0.5], ["Sn", "1a", 0, 0, 0], ["C", "1b", 0.5, 0.5, 0.5]], "relaxed_in": "r²SCAN", "starting_structure": "a calculated one from the Materials Project"}, "ground_state": {"method": "r²SCAN", "program": "dft", "energy_above_hull_meV_per_atom": 0, "magnetic_order": "none"}, "notes_on_the_results": {"notes": ["There is no first-order Raman line. Weaker scattering by pairs of phonons isn't calculated.", "A separate calculation of its harmonic spectrum, by frozen waves, found no imaginary mode at its own wavevectors."]}, "run_times": {"this_property": ["r²SCAN DFPT Γ-point phonons with their ground state (5 atoms, 686 k-points): 60 s on 16 vCPUs (AMD EPYC)."]}}